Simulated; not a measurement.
{"series": "Crystals of M2(C4H11N2)2(Me)4 (C4H11N2 is CC(C)(C)N[NH-]; Me is [CH3-])", "what_changes": "the metal M, or the crystal's form", "about": "These values are gathered from the members' own records, and the series may have further members that aren't given here. A pair of members is compared in the methods that have both. The methods disagree on it if two put it in opposite orders, each by more than any stated margin, and it's otherwise too close to tell if one is within that margin. Signs are counted likewise. A percentage is null where the mean size is within the margin. Agreement between methods doesn't show that they're right.", "quantities": [{"quantity": "the static energy of sublimation, in kJ/mol", "methods_and_checks": ["Plane-wave PAW DFT in VASP 6.6.1, at 520 eV, without spin–orbit coupling. rev-vdW-DF2 relaxed the crystal, with its cell and in its starting symmetry unless a mode at Γ proved clearly unstable, and the free molecule. r²SCAN-D4, r²SCAN+rVV10 and, in all but the dearest crystals, PBE0-D4 are single points on those structures. The compound is taken to stay this crystal and to evaporate whole: melting, other crystal forms, the loss of a ligand and decomposition weren't calculated, so a value doesn't show that it can be sublimed. In a check against measurements, rev-vdW-DF2 met our marks for enthalpies and temperatures, but missed our mark for changes between like compounds. They're mostly halides, carbonyls, cyclopentadienyls and β-diketonates, with no amide or alkoxide. Some vibrations, single points and gases' shapes were redone after its first scores. On 69 measured crystals the enthalpy's mean error was 13% in rev-vdW-DF2, 13% in r²SCAN-D4, 19% in r²SCAN+rVV10 and 11% in PBE0-D4, with biases of +8%, +3%, +17% and +3%. Part of that is the measurements', as two of one compound differ by 13% on average, in the 39 that have several. In rev-vdW-DF2 the change between 92 like pairs was off by 14 kJ/mol (81% of its mean size), with the right sign in 40 of the 53 changes of 10 kJ/mol or more. On 29, the kelvins at which a measured pressure is reached were off by 8%, 12%, 8% and 12%, in that order of methods, and the pressures by a mean 1.0, 1.6, 1.0 and 1.7 powers of ten. For the 16 metal-organics, hypothetical packings included, log10 of the calculated pressure over the measured one averaged +1.2, +1.9, +0.1 and +2.4, and 9 M(acac)3's entropies of sublimation were 12 to 20% too high, which r²SCAN+rVV10's high enthalpies offset. Hypothetical packings were off by 24% in 25 enthalpies and 15% in 6 temperatures, in rev-vdW-DF2. The worst temperature, ZrBr4's, was off by -44%."], "members": [{"member": "Al2(C4H11N2)2(Me)4 in Pca2_1, hypothetical, packed as its analogue in COD 4324148", "rev-vdW-DF2": 122.1, "r²SCAN-D4": 108.2, "r²SCAN+rVV10": 124.8, "PBE0-D4": 100.5}, {"member": "Ga2(C4H11N2)2(Me)4 in Pca2_1, COD 4324148", "rev-vdW-DF2": 120.3, "r²SCAN-D4": 112.7, "r²SCAN+rVV10": 126.2, "PBE0-D4": 108.3}], "agreement": {"margin": 2.0, "all methods": {"on_each_member's_sign": {"agree": 2, "disagree": 0}, "on_each_pair's_order": {"agree": 0, "disagree": 0, "too_close_to_tell": 1}}, "r²SCAN-D4 against rev-vdW-DF2": {"on_each_member's_sign": {"agree": 2, "disagree": 0}, "on_each_pair's_order": {"agree": 0, "disagree": 0, "too_close_to_tell": 1}, "mean_difference": -10.7, "mean_absolute_difference_as_percent_of_the_mean_size": 8.9, "mean_absolute_difference_in_changes_between_members_as_percent_of_their_mean_size": null}, "r²SCAN+rVV10 against rev-vdW-DF2": {"on_each_member's_sign": {"agree": 2, "disagree": 0}, "on_each_pair's_order": {"agree": 0, "disagree": 0, "too_close_to_tell": 1}, "mean_difference": 4.3, "mean_absolute_difference_as_percent_of_the_mean_size": 3.5, "mean_absolute_difference_in_changes_between_members_as_percent_of_their_mean_size": null}, "PBE0-D4 against rev-vdW-DF2": {"on_each_member's_sign": {"agree": 2, "disagree": 0}, "on_each_pair's_order": {"agree": 0, "disagree": 0, "too_close_to_tell": 1}, "mean_difference": -16.8, "mean_absolute_difference_as_percent_of_the_mean_size": 13.9, "mean_absolute_difference_in_changes_between_members_as_percent_of_their_mean_size": null}}}]}